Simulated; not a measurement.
{"formula": "BaSr2Mg", "space_group": "P4mm", "property": "electric field gradients and quadrupole couplings", "method": {"name": "r²SCAN", "program": "dft", "known_error": "In our tests on 74 crystals, 83 quadrupole couplings of various elements lay typically 10% from the measured ones, and within 25% four times in five, though small ones can be far off."}, "notes": ["The gradients are for atoms at rest. Vzz is the tensor's principal value of largest size. A coupling is the size of eQVzz/h, for the isotope's tabulated quadrupole moment Q (Stone, IAEA, INDC(NDS)-0833, 2021). A site's number counts its element's sites in the structure's order."], "caution": "Some of these results are doubtful; see the notes after them.", "values": {"sites": {"Ba": {"Vzz_1e21_V_per_m2": -2.58, "asymmetry": 0.0, "isotope": "137Ba", "quadrupole_coupling_size_MHz": 14.7, "highest_NQR_line_MHz": 7.35}, "Sr1": {"Vzz_1e21_V_per_m2": 1.14, "asymmetry": 0.0, "isotope": "87Sr", "quadrupole_coupling_size_MHz": 8.41, "highest_NQR_line_MHz": 1.4}, "Sr2": {"Vzz_1e21_V_per_m2": -0.72, "asymmetry": 0.0, "isotope": "87Sr", "quadrupole_coupling_size_MHz": 5.29, "highest_NQR_line_MHz": 0.882}, "Mg": {"Vzz_1e21_V_per_m2": 0.2, "asymmetry": 0.0, "Vzz_axis": "along c", "isotope": "25Mg", "quadrupole_coupling_size_MHz": 0.982, "highest_NQR_line_MHz": 0.295}}}, "structure": {"cell": {"a": 4.312, "c": 10.627}, "sites": [["Ba", "1a", 0, 0, 0], ["Sr", "1a", 0, 0, 0.3935], ["Sr", "1b", 0.5, 0.5, 0.6825], ["Mg", "1b", 0.5, 0.5, 0.21]], "relaxed_in": "r²SCAN", "starting_structure": "a calculated one from the Alexandria database"}, "ground_state": {"method": "r²SCAN", "program": "dft", "energy_above_hull_meV_per_atom": 31, "magnetic_order": "none"}, "notes_on_the_results": {"notes": ["At Ba, Sr1 and Sr2, a coarser mesh of k-points may change the gradient by up to a quarter, or by 0.04 × 10²¹ V/m² where it is small."]}, "run_times": {"this_property": ["r²SCAN single point with electric field gradients (4 atoms, 5,054 k-points): 20 s on 16 vCPUs (Intel Xeon).", "r²SCAN single point with electric field gradients (4 atoms, 1,960 k-points): 27 s on 4 vCPUs (Intel Xeon).", "Together these used 7.1 vCPU-minutes."]}}